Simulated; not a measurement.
{"title": "GeCl₂(g) → GeCl₂*, at two bonded surface atoms (bare Ge and bare Ge) on otherwise H-covered Si(110)", "sort": "addition to dangling bonds", "process": "epitaxy on Si from the vapour, or its doping, pretreatment or contamination", "equation": "GeCl₂(g) → GeCl₂*", "surface": "H-covered Si(110): unreconstructed. Each dangling bond bears H, except at the reacting site. The site is two bonded surface atoms (Ge and Ge), which are bare. What it costs to uncover a site isn't counted. In the equation, * marks a group on the surface.", "molecules": ["dichlorogermylene"], "series": [{"series": "addition to dangling bonds, as the reaction changes (crystal: Si; face: (110); cover of the other sites: H; at two bonded surface atoms (bare Ge and bare Ge))", "what_changes": "the reaction", "here": "GeCl₂(g) → GeCl₂*"}, {"series": "addition to dangling bonds, as the face changes (reaction: GeCl₂(g) → GeCl₂*; crystal: Si; cover of the other sites: H; site's atoms: Ge and Ge)", "what_changes": "the face", "here": "(110), at two bonded surface atoms (bare Ge and bare Ge)"}, {"series": "addition to dangling bonds, as the site's atoms change (reaction: GeCl₂(g) → GeCl₂*; crystal: Si; face: (110); cover of the other sites: H; site: two bonded surface atoms)", "what_changes": "the site's atoms", "here": "at two bonded surface atoms (bare Ge and bare Ge)"}], "method": {"slab": "The slab has 5 atomic layers, and was built at the bulk's r²SCAN+rVV10 lattice constants. Its lowest layer is held, as is the underside's ending of H. The top's reconstruction and cover were chosen, and weren't tested against others. For this record DFT relaxed all but the 24 held atoms of the slab's 82 (Ge₂Si₅₈H₂₂), in a periodic cell of 11.53 by 10.87 Å at 90° (1.25 nm²) that is 25 Å high.", "dft": "Plane-wave PAW DFT in our DFT code, with a cutoff of 510 eV (around which the plane waves fade out), a 2×2 mesh of k-points shifted from Γ by 0.5 and 0.5 of a step, Gaussian smearing of 0.02 eV and a dipole correction. Each gas is one molecule in a box, at the same cutoff. Structures were converged on r²SCAN+rVV10's own forces, to 0.03 eV/Å unless a doubt says otherwise, by our optimiser, in which a learned potential only chooses the next point. Each energy is then a single point with a search for lower electronic states, magnetic ones included. The values in HSE06-D3(BJ), rev-vdW-DF2 and RPBE are such single points on r²SCAN+rVV10's structures, and not those methods' own minima or saddles. RPBE has no dispersion term, so can put a state that dispersion binds, as it does a large adsorbed molecule, far too high.", "search": "Paths were searched with the potential PET-MAD (PET-MAD-S 1.6, learned from r²SCAN without spin), with D3(BJ) added. From 1 choice of reacting atoms it relaxed 98 poses with the bonds half made, tried to climb from 4 of them to saddles, and drove the bonds from 10 other starts, and found 12 paths, repeats included. 2 of the lowest paths were then tried in DFT. The record gives one that runs downhill from the gas if there is one, and otherwise the lowest, preferring those without side reactions. Each saddle has a negative curvature in DFT, and was followed down on both sides. A lower path, or another reaction altogether, may exist. Any barrier between the gas and the path's start wasn't searched for in DFT.", "clusters": "A value “on a cluster” is the slab's in HSE06-D3(BJ), plus the named method's less HSE06-D3(BJ)'s on H12Cl2Ge3Si4, which is cut from each structure around the reacting atoms, with H on its 10 cut bonds. A gas is its own cluster. Those runs are our DFT code's, all-electron and scalar-relativistic, with the functionals in x2c-TZVPPall with added diffuse functions, and with no counterpoise correction. CCSD(T) is on restricted Hartree–Fock orbitals, with a frozen core and frozen natural orbitals, in x2c-TZVPPall, and MP2 adds the step to x2c-QZVPPall with diffuse functions, without extrapolating. Whatever the cluster leaves out, such as most of a molecule's binding by dispersion, stays the hybrid's. As a test of the cut, the change from r²SCAN+rVV10 to HSE06-D3(BJ) in the barrier differs by 0.01 eV between cluster and slab, or 6% of that value.", "zero_point_terms": "They are harmonic, from the vibrations of 11 atoms at and around the reacting bonds, with all the others held. Each is for r²SCAN+rVV10's own states, and needn't suit a method whose value is between others.", "warnings": "The optimiser's points go through the program's interface for dynamics, which can warn of a trajectory's energy whenever the search jumps to an unrelated structure. A real change of electronic state at a given structure shows against its single point, and is then listed as a doubt."}, "known_errors": ["This sort of step missed our check against measurements. Against the measured activation energy of acetylene's sticking on Si(001), with zero-point terms added and the lowest of our mechanisms, r²SCAN+rVV10 was 0.50 eV too low (311% of its size). On the same structures the error was 0.48 eV (302%) in HSE06-D3(BJ), 0.41 eV (255%) in rev-vdW-DF2, 0.01 eV (6%) in RPBE. An apparent activation energy of sticking is only a rough measure of the saddle's energy from the gas.", "In 94 random steps of this kind, a second search with two to four times the tries found a path more than 0.1 eV lower, or one with no barrier, in 6, where barriers averaged 1.0 eV. Six slower ones hadn't ended, and neither search can find a mechanism that wasn't among its routes.", "On our structures, mostly of non-metals, VASP's single points repeated 133 of r²SCAN+rVV10's barriers to 0.008 eV on average (1% of their mean size), and 159 reaction energies to 0.012 eV (1%). A finer k-mesh moved such values by under 0.01 eV on average (under 1%), and by 0.17 eV at most.", "Energies are electronic ones, extrapolated to no smearing, with no zero-point, thermal or entropy terms and no spin–orbit coupling. They hold for this slab and coverage, and the slab's size wasn't varied for this case."], "doubts": ["Some of these results are doubtful; see the notes after them."], "reacting_bonds": {"site_and_mechanism": "the Ge atom bridges the two sites", "bonds_to_form": ["Ge83–Ge5", "Ge83–Ge2"]}, "outcome": "One saddle was found on the path.", "values": [{"quantity": "barrier", "definition": "The energy of the saddle less that of the path's start.", "eV": {"r²SCAN+rVV10": 0.19, "CCSD(T) on a cluster": 0.2, "HSE06-D3(BJ)": 0.19, "rev-vdW-DF2": 0.23, "RPBE": 0.16, "ωB97M-V on a cluster": 0.22}, "agreement": "The slab's 3 methods with dispersion span 0.04 eV, or 21% of r²SCAN+rVV10's value.", "zero_point_term_to_add_eV": {"r²SCAN+rVV10": 0.0}}, {"quantity": "saddle's energy from the gas", "definition": "The energy of the saddle less that of the reactants apart. It's negative where the saddle lies below the gas's level.", "eV": {"r²SCAN+rVV10": -0.72, "CCSD(T) on a cluster": -0.62, "HSE06-D3(BJ)": -0.8, "rev-vdW-DF2": -0.55, "RPBE": -0.02, "ωB97M-V on a cluster": -0.58}, "agreement": "The slab's 3 methods with dispersion agree on the sign, and span 0.25 eV, or 35% of r²SCAN+rVV10's value.", "zero_point_term_to_add_eV": {"r²SCAN+rVV10": 0.02}}, {"quantity": "reverse barrier", "definition": "The energy of the saddle less that of the path's end.", "eV": {"r²SCAN+rVV10": 0.38, "CCSD(T) on a cluster": 0.44, "HSE06-D3(BJ)": 0.35, "rev-vdW-DF2": 0.1, "RPBE": 0.05, "ωB97M-V on a cluster": 0.27}, "agreement": "The slab's 3 methods with dispersion span 0.28 eV, or 74% of r²SCAN+rVV10's value.", "zero_point_term_to_add_eV": {"r²SCAN+rVV10": -0.03}}, {"quantity": "adsorption energy, with a bond of the step's already formed", "definition": "The energy of the path's start less that of the reactants apart. In that state Ge5–Ge83 formed already, so the step has begun. Only places near the reacting sites were searched.", "eV": {"r²SCAN+rVV10": -0.91, "CCSD(T) on a cluster": -0.82, "HSE06-D3(BJ)": -0.99, "rev-vdW-DF2": -0.78, "RPBE": -0.18, "ωB97M-V on a cluster": -0.8}, "agreement": "The slab's 3 methods with dispersion agree on the sign, and span 0.21 eV, or 23% of r²SCAN+rVV10's value. RPBE, without dispersion, has the same sign as r²SCAN+rVV10.", "zero_point_term_to_add_eV": {"r²SCAN+rVV10": 0.02}}, {"quantity": "reaction energy", "definition": "The energy of the path's end less that of the reactants apart. It's negative where the step releases energy. The product is the minimum in which this path ends, and may not be the lowest.", "eV": {"r²SCAN+rVV10": -1.1, "CCSD(T) on a cluster": -1.06, "HSE06-D3(BJ)": -1.15, "rev-vdW-DF2": -0.65, "RPBE": -0.08, "ωB97M-V on a cluster": -0.85}, "agreement": "The slab's 3 methods with dispersion agree on the sign, and span 0.50 eV, or 45% of r²SCAN+rVV10's value. RPBE, without dispersion, has the same sign as r²SCAN+rVV10.", "zero_point_term_to_add_eV": {"r²SCAN+rVV10": 0.05}}], "rate_constants": {"about": "log₁₀ of rates in s⁻¹ over one saddle at one site, by harmonic transition-state theory. Each takes its method's energies, and r²SCAN+rVV10's quantum vibrations of the atoms that the zero-point terms cover, with those under 50 cm⁻¹ raised to that. The spread is that of the methods with dispersion. It isn't the whole error, since tunnelling, other paths, anharmonic motion and the other atoms' entropy are left out. None is given where a barrier is too low for the theory, or from a molecule that the method binds by under 3kT. They haven't been checked against measurements, and aren't rates of growth or etching.", "tables": [{"of": "From the gas over the saddle. It's for a free site and an ideal gas at 1 Torr, and holds while adsorbed molecules mostly desorb again. None is given where they would mostly fill the site.", "rates": [{"celsius": 400, "log10_per_second": {"r²SCAN+rVV10": null, "CCSD(T) on a cluster": null, "HSE06-D3(BJ)": null, "rev-vdW-DF2": 4.5, "RPBE": 0.6, "ωB97M-V on a cluster": null}}, {"celsius": 600, "log10_per_second": {"r²SCAN+rVV10": null, "CCSD(T) on a cluster": 4.2, "HSE06-D3(BJ)": null, "rev-vdW-DF2": 3.8, "RPBE": 0.8, "ωB97M-V on a cluster": 4.0}}, {"celsius": 800, "log10_per_second": {"r²SCAN+rVV10": 4.2, "CCSD(T) on a cluster": 3.7, "HSE06-D3(BJ)": null, "rev-vdW-DF2": 3.4, "RPBE": 1.0, "ωB97M-V on a cluster": 3.6}}, {"celsius": 1000, "log10_per_second": {"r²SCAN+rVV10": 3.8, "CCSD(T) on a cluster": 3.4, "HSE06-D3(BJ)": 4.1, "rev-vdW-DF2": 3.2, "RPBE": 1.1, "ωB97M-V on a cluster": 3.3}, "spread_in_decades": 0.9}]}, {"of": "From the path's start over the saddle. The molecule can desorb instead, so this doesn't rank gases by how readily they react.", "rates": [{"celsius": 400, "log10_per_second": {"r²SCAN+rVV10": 10.9, "CCSD(T) on a cluster": 10.9, "HSE06-D3(BJ)": 10.9, "rev-vdW-DF2": 10.7, "RPBE": null, "ωB97M-V on a cluster": 10.7}, "spread_in_decades": 0.2}, {"celsius": 600, "log10_per_second": {"r²SCAN+rVV10": 11.2, "CCSD(T) on a cluster": 11.2, "HSE06-D3(BJ)": 11.2, "rev-vdW-DF2": 11.0, "RPBE": null, "ωB97M-V on a cluster": 11.1}, "spread_in_decades": 0.2}, {"celsius": 800, "log10_per_second": {"r²SCAN+rVV10": 11.4, "CCSD(T) on a cluster": 11.4, "HSE06-D3(BJ)": 11.5, "rev-vdW-DF2": 11.3, "RPBE": null, "ωB97M-V on a cluster": 11.3}, "spread_in_decades": 0.2}, {"celsius": 1000, "log10_per_second": {"r²SCAN+rVV10": 11.6, "CCSD(T) on a cluster": 11.6, "HSE06-D3(BJ)": 11.6, "rev-vdW-DF2": 11.5, "RPBE": null, "ωB97M-V on a cluster": 11.5}, "spread_in_decades": 0.1}]}, {"of": "Backwards from the path's end over the saddle.", "rates": [{"celsius": 400, "log10_per_second": {"r²SCAN+rVV10": 10.2, "CCSD(T) on a cluster": 9.7, "HSE06-D3(BJ)": 10.4, "rev-vdW-DF2": null, "RPBE": null, "ωB97M-V on a cluster": 11.1}}, {"celsius": 600, "log10_per_second": {"r²SCAN+rVV10": 10.8, "CCSD(T) on a cluster": 10.5, "HSE06-D3(BJ)": 11.0, "rev-vdW-DF2": null, "RPBE": null, "ωB97M-V on a cluster": 11.5}}, {"celsius": 800, "log10_per_second": {"r²SCAN+rVV10": 11.3, "CCSD(T) on a cluster": 11.0, "HSE06-D3(BJ)": 11.4, "rev-vdW-DF2": null, "RPBE": null, "ωB97M-V on a cluster": 11.8}}, {"celsius": 1000, "log10_per_second": {"r²SCAN+rVV10": 11.5, "CCSD(T) on a cluster": 11.3, "HSE06-D3(BJ)": 11.7, "rev-vdW-DF2": null, "RPBE": null, "ωB97M-V on a cluster": 12.0}}]}]}, "states": {"about": "All of these are r²SCAN+rVV10's, unless a key names another method. An atom's number is its place in the cell, and a bonded neighbour is any atom within about 1.3 times the sum of the covalent radii, which at a saddle can be a mere contact. Energies count from the surface before the step, with any arriving gas far away. An imaginary wavenumber is from DFT's curvature along a direction that the optimiser's model gave, so its size is a lower limit. Stiff vibrations are the harmonic ones above 1300 cm⁻¹, of the atoms around the reacting bonds alone. Bader's charges are left out where their basins were doubtful, and on a slab with covalent bonds between like atoms, where their signs can mislead. Löwdin's are on another scale, and are too positive by the electrons that their orbitals miss, as their mean shows. A slab's gap and edges are those of the whole thin slab at its k-points, surface states and underside included, so they aren't the material's own. Those points omit Γ, so they can overstate even the slab's gap, and serve only to compare states. Where a molecule has no bound empty level, its LUMO is a state of its box. The dipole is the whole cell's, and is positive where its positive end is on top.", "in_order": [{"state": "the surface before the step", "is": "a minimum", "stiff_vibrations_per_cm": [2131, 2157], "bonded_neighbours_Å": {"Ge2": "Ge5 2.40, Si4 2.44, Si14 2.52", "Ge5": "Si3 2.38, Si17 2.38, Ge2 2.40"}, "loewdin_charges_e": {"Ge2": -0.13, "Ge5": 0.16, "mean of all atoms": 0.04}, "gap_eV": {"r²SCAN+rVV10": 1.15, "HSE06-D3(BJ)": 1.58}, "band_edges_from_the_vacuum_eV": {"r²SCAN+rVV10": {"highest_filled": -5.23, "lowest_empty": -4.08}, "HSE06-D3(BJ)": {"highest_filled": -5.43, "lowest_empty": -3.86}}, "dipole_e_Å": -0.05}, {"state": "the arriving gas", "is": "a molecule of GeCl₂", "bonded_neighbours_Å": {"Ge83": "Cl84 2.18, Cl85 2.18"}, "loewdin_charges_e": {"Ge83": 0.61, "mean of all atoms": 0.05}, "homo_lumo_gap_eV": {"r²SCAN+rVV10": 3.62, "HSE06-D3(BJ)": 4.37}}, {"state": "the path's start", "is": "a minimum", "energy_eV": -0.91, "lengths_Å": {"Ge83–Ge5": 2.73, "Ge83–Ge2": 4.11}, "stiff_vibrations_per_cm": [2165, 2173], "bonded_neighbours_Å": {"Ge2": "Si4 2.36, Si14 2.37, Ge5 2.40", "Ge5": "Ge2 2.40, Ge83 2.73, Si3 2.42, Si17 2.50", "Ge83": "Cl85 2.24, Cl84 2.25, Ge5 2.73"}, "loewdin_charges_e": {"Ge2": 0.19, "Ge5": -0.08, "Ge83": 0.41, "mean of all atoms": 0.04}, "gap_eV": {"r²SCAN+rVV10": 0.96, "HSE06-D3(BJ)": 1.37}, "dipole_e_Å": -0.66}, {"state": "the saddle", "is": "a saddle", "energy_eV": -0.72, "lengths_Å": {"Ge83–Ge5": 2.66, "Ge83–Ge2": 3.24}, "imaginary_wavenumber_per_cm": 41, "stiff_vibrations_per_cm": [2169, 2174], "bonded_neighbours_Å": {"Ge2": "Si4 2.36, Si14 2.36, Ge5 2.41", "Ge5": "Si3 2.41, Si17 2.45, Ge2 2.41, Ge83 2.66", "Ge83": "Cl85 2.22, Cl84 2.22, Ge5 2.66"}, "loewdin_charges_e": {"Ge2": 0.2, "Ge5": -0.11, "Ge83": 0.41, "mean of all atoms": 0.04}, "gap_eV": {"r²SCAN+rVV10": 0.98, "HSE06-D3(BJ)": 1.39}, "dipole_e_Å": -0.73}, {"state": "the path's end", "is": "a minimum", "energy_eV": -1.1, "lengths_Å": {"Ge83–Ge5": 2.47, "Ge83–Ge2": 2.47}, "stiff_vibrations_per_cm": [2188, 2188], "bonded_neighbours_Å": {"Ge2": "Si4 2.38, Si14 2.38, Ge5 2.46, Ge83 2.47", "Ge5": "Si3 2.37, Si17 2.38, Ge2 2.46, Ge83 2.47", "Ge83": "Cl85 2.17, Cl84 2.17, Ge5 2.47, Ge2 2.47"}, "loewdin_charges_e": {"Ge2": -0.09, "Ge5": -0.09, "Ge83": 0.59, "mean of all atoms": 0.04}, "gap_eV": {"r²SCAN+rVV10": 1.6, "HSE06-D3(BJ)": 2.05}, "dipole_e_Å": -0.41}]}, "structures": {"about": "Positions in Å of the reacting groups and the atoms that hold them, with the vacuum along +z. The slab is periodic in its plane, so two bonded atoms may be printed a cell apart. The minima and saddles are r²SCAN+rVV10's.", "the path's start": "Ge2 3.98 1.68 14.52; Si3 7.71 1.38 14.92; Si4 1.90 2.76 14.86; Ge5 5.89 2.94 15.24; Si14 3.87 -0.06 12.93; Si17 5.73 4.07 13.02; Ge83 5.46 3.55 17.87; Cl84 7.56 2.84 18.26; Cl85 5.82 5.76 18.04", "the saddle": "Ge2 3.93 1.63 14.54; Si3 7.67 1.37 14.89; Si4 1.87 2.74 14.89; Ge5 5.87 2.94 15.15; Si14 3.83 -0.09 12.92; Si17 5.78 4.10 12.99; Ge83 4.84 2.41 17.55; Cl84 6.82 2.29 18.55; Cl85 4.09 4.35 18.31", "the path's end": "Ge2 3.79 1.35 14.86; Si3 7.73 1.32 14.84; Si4 1.87 2.76 14.85; Ge5 5.82 2.73 14.85; Si14 3.81 -0.11 12.98; Si17 5.80 4.19 12.97; Ge83 4.81 2.05 17.00; Cl84 5.98 0.80 18.33; Cl85 3.64 3.30 18.32"}, "notes_on_the_results": {"doubts": ["One of the potential's lowest adsorbed complexes reacted as DFT relaxed it, by this step or another, so there may be a way with no barrier, or a deeper well before the saddle."]}, "run_times": ["relaxations with the learned potential PET-MAD and D3(BJ) (82 atoms): 38 s on 8 vCPUs (Intel Xeon).", "search for the step's paths with the learned potential PET-MAD and D3(BJ) (85 atoms): 751 s on 16 vCPUs (AMD EPYC).", "r²SCAN+rVV10 relaxation in our DFT code, with the learned potential PET-MAD choosing the steps, 4 runs (82 to 85 atoms): 43 to 193 s each on 16 vCPUs (AMD EPYC).", "r²SCAN+rVV10 single point in our DFT code, with a search for lower electronic states, 7 runs (82 to 85 atoms): 63 to 148 s each on 16 vCPUs (AMD EPYC, Intel Xeon).", "r²SCAN+rVV10 relaxation of a molecule in our DFT code, with the learned potential PET-MAD choosing the steps (3 atoms): 22 s on 8 vCPUs (Intel Xeon).", "r²SCAN+rVV10 single point of a molecule in our DFT code, with a search for lower electronic states (3 atoms): 21 s on 8 vCPUs (AMD EPYC).", "r²SCAN+rVV10 search for saddles and their ends in our DFT code, with the learned potential PET-MAD choosing the steps (85 atoms): 1,171 s on 16 vCPUs (Intel Xeon).", "rev-vdW-DF2 single point of a molecule in our DFT code, with a search for lower electronic states (3 atoms): 19 s on 8 vCPUs (AMD EPYC).", "RPBE single point of a molecule in our DFT code, with a search for lower electronic states (3 atoms): 12 s on 8 vCPUs (AMD EPYC).", "HSE06-D3(BJ) single point of a molecule in our DFT code, with a search for lower electronic states (3 atoms): 21 s on 8 vCPUs (AMD EPYC).", "rev-vdW-DF2 single point in our DFT code, with a search for lower electronic states (82 atoms): 58 s on 16 vCPUs (Intel Xeon).", "RPBE single point in our DFT code, with a search for lower electronic states (82 atoms): 44 s on 16 vCPUs (AMD EPYC).", "HSE06-D3(BJ) single point in our DFT code, with a search for lower electronic states (82 atoms): 13 s on one H200.", "rev-vdW-DF2 single points on 3 structures in our DFT code, with a search for lower electronic states (85 atoms): 224 s on 16 vCPUs (Intel Xeon).", "RPBE single points on 3 structures in our DFT code, with a search for lower electronic states (85 atoms): 170 s on 16 vCPUs (AMD EPYC).", "HSE06-D3(BJ) single points on 3 structures in our DFT code, with a search for lower electronic states (85 atoms): 836 s on 16 vCPUs (AMD EPYC).", "r²SCAN+rVV10 force constants by finite differences in our DFT code, 4 runs (82 to 85 atoms): 371 to 992 s each on 16 vCPUs (AMD EPYC, Intel Xeon).", "r²SCAN+rVV10 force constants by finite differences in our DFT code (3 atoms): 50 s on 8 vCPUs (AMD EPYC).", "single points of a molecule or a capped cluster in HSE06-D3(BJ), ωB97M-V, r²SCAN+rVV10, in a triple-zeta basis, in our DFT code, 5 runs (3 to 21 atoms): 7 to 36 s each on 8 vCPUs (AMD EPYC, Intel Xeon).", "CCSD(T) of a molecule or a capped cluster in a triple-zeta basis, with MP2 in a quadruple-zeta one, in our DFT code (18 atoms): 79 s on 16 vCPUs (AMD EPYC).", "CCSD(T) of a molecule or a capped cluster in a triple-zeta basis, with MP2 in a quadruple-zeta one, in our DFT code (3 atoms): 14 s on 8 vCPUs (AMD EPYC 9755).", "CCSD(T) of a molecule or a capped cluster in a triple-zeta basis, with MP2 in a quadruple-zeta one, in our DFT code, 3 runs (21 atoms): 101 to 121 s each on 32 vCPUs (Intel Xeon)."]}